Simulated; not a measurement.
{"series": "A free film of a compound in the phase monoclinic (P2₁/c) with (-101) faces, 5 layers of cations thick, at its crystal's own lattice, bare", "what_changes": "the compound", "about": "These values are gathered from the members' own records, and the series may have further members that aren't given here. A pair of members is compared in the methods that have both. The methods disagree on it if two put it in opposite orders, each by more than any stated margin, and it's otherwise too close to tell if one is within that margin. Signs are counted likewise. A percentage is null where the mean size is within the margin. Agreement between methods doesn't show that they're right.", "quantities": [{"quantity": "the mean surface energy of its two faces, in J/m²", "methods_and_checks": ["Single points, in VASP unless another code is named, on r²SCAN+rVV10 structures that the learned potential PET-MAD searched, at 0 K with static nuclei. One-shot HSE06 is HSE06's energy and levels on r²SCAN+rVV10's orbitals, without self-consistency. r²SCAN+rVV10's bare surface energies, as means over Wulff shapes, against 17 measured on oxides, nearly all by calorimetry on powders: 28% off on average (our mark is 25%), and 7 are too large in size; the changes between them are 79% off (mark 50%), and 37 of 49 go the right way. This missed our marks. The measurements disagree too: monoclinic ZrO2 has 3.45 J/m² by its heat of solution (Radha et al., 2009), and 1.93 by that of adsorbing water (Drazin and Castro, 2015). r²SCAN+rVV10's shifts of the outer atoms, against 18 from diffraction on TiO2, Al2O3, MgO and ZnO: 64% off on average (our mark is 40%), and 12 are too large in size; 16 of 18 have the right sign. This missed our marks. A search with twice the effort, from another seed, found a lower form, by over 0.02 J/m², in 0 of 40 bare films that keep their phase. The largest gain was 0.00 J/m², or 0% of their mean surface energy. The records give the forms so found, but a film with no such start may have missed as much."], "members": [{"member": "HfO2", "r²SCAN+rVV10": 1.85, "r²SCAN": 1.614, "PBEsol": 1.496, "LDA": 1.718, "one-shot HSE06": 1.47, "HSE06": 1.464}, {"member": "ZrO2", "r²SCAN+rVV10": 1.653, "r²SCAN": 1.458, "PBEsol": 1.339, "LDA": 1.521, "one-shot HSE06": 1.353, "HSE06": 1.353}, {"member": "Hf0.5Zr0.5O2", "r²SCAN+rVV10": 1.757, "r²SCAN": 1.533, "PBEsol": 1.428, "LDA": 1.647, "one-shot HSE06": 1.409, "HSE06": 1.405}], "agreement": {"margin": 0.02, "all methods": {"on_each_member's_sign": {"agree": 3, "disagree": 0}, "on_each_pair's_order": {"agree": 3, "disagree": 0}}, "r²SCAN against r²SCAN+rVV10": {"on_each_member's_sign": {"agree": 3, "disagree": 0}, "on_each_pair's_order": {"agree": 3, "disagree": 0}, "mean_difference": -0.218, "mean_absolute_difference_as_percent_of_the_mean_size": 12.5, "mean_absolute_difference_in_changes_between_members_as_percent_of_their_mean_size": 20.8}, "PBEsol against r²SCAN+rVV10": {"on_each_member's_sign": {"agree": 3, "disagree": 0}, "on_each_pair's_order": {"agree": 3, "disagree": 0}, "mean_difference": -0.332, "mean_absolute_difference_as_percent_of_the_mean_size": 19.0, "mean_absolute_difference_in_changes_between_members_as_percent_of_their_mean_size": 20.3}, "LDA against r²SCAN+rVV10": {"on_each_member's_sign": {"agree": 3, "disagree": 0}, "on_each_pair's_order": {"agree": 3, "disagree": 0}, "mean_difference": -0.125, "mean_absolute_difference_as_percent_of_the_mean_size": 7.1, "mean_absolute_difference_in_changes_between_members_as_percent_of_their_mean_size": 11.2}, "one-shot HSE06 against r²SCAN+rVV10": {"on_each_member's_sign": {"agree": 3, "disagree": 0}, "on_each_pair's_order": {"agree": 3, "disagree": 0}, "mean_difference": -0.343, "mean_absolute_difference_as_percent_of_the_mean_size": 19.5, "mean_absolute_difference_in_changes_between_members_as_percent_of_their_mean_size": 40.6}, "HSE06 against r²SCAN+rVV10": {"on_each_member's_sign": {"agree": 3, "disagree": 0}, "on_each_pair's_order": {"agree": 3, "disagree": 0}, "mean_difference": -0.346, "mean_absolute_difference_as_percent_of_the_mean_size": 19.7, "mean_absolute_difference_in_changes_between_members_as_percent_of_their_mean_size": 43.7}}}, {"quantity": "the film's energy over the compound's usual crystal, in meV per cation", "methods_and_checks": ["Single points, in VASP unless another code is named, on r²SCAN+rVV10 structures that the learned potential PET-MAD searched, at 0 K with static nuclei. One-shot HSE06 is HSE06's energy and levels on r²SCAN+rVV10's orbitals, without self-consistency. r²SCAN+rVV10's bare surface energies, as means over Wulff shapes, against 17 measured on oxides, nearly all by calorimetry on powders: 28% off on average (our mark is 25%), and 7 are too large in size; the changes between them are 79% off (mark 50%), and 37 of 49 go the right way. This missed our marks. The measurements disagree too: monoclinic ZrO2 has 3.45 J/m² by its heat of solution (Radha et al., 2009), and 1.93 by that of adsorbing water (Drazin and Castro, 2015). r²SCAN+rVV10's shifts of the outer atoms, against 18 from diffraction on TiO2, Al2O3, MgO and ZnO: 64% off on average (our mark is 40%), and 12 are too large in size; 16 of 18 have the right sign. This missed our marks. A search with twice the effort, from another seed, found a lower form, by over 0.02 J/m², in 0 of 40 bare films that keep their phase. The largest gain was 0.00 J/m², or 0% of their mean surface energy. The records give the forms so found, but a film with no such start may have missed as much."], "members": [{"member": "HfO2", "r²SCAN+rVV10": 801.2, "r²SCAN": 699.0, "PBEsol": 647.9, "LDA": 744.1, "one-shot HSE06": 636.5, "HSE06": 634.0}, {"member": "ZrO2", "r²SCAN+rVV10": 730.0, "r²SCAN": 643.8, "PBEsol": 591.2, "LDA": 671.9, "one-shot HSE06": 597.7, "HSE06": 597.3}, {"member": "Hf0.5Zr0.5O2", "r²SCAN+rVV10": 768.4, "r²SCAN": 670.3, "PBEsol": 624.4, "LDA": 720.3, "one-shot HSE06": 616.1, "HSE06": 614.5}], "agreement": {"margin": 3.0, "all methods": {"on_each_member's_sign": {"agree": 3, "disagree": 0}, "on_each_pair's_order": {"agree": 3, "disagree": 0}}, "r²SCAN against r²SCAN+rVV10": {"on_each_member's_sign": {"agree": 3, "disagree": 0}, "on_each_pair's_order": {"agree": 3, "disagree": 0}, "mean_difference": -95.5, "mean_absolute_difference_as_percent_of_the_mean_size": 12.5, "mean_absolute_difference_in_changes_between_members_as_percent_of_their_mean_size": 22.5}, "PBEsol against r²SCAN+rVV10": {"on_each_member's_sign": {"agree": 3, "disagree": 0}, "on_each_pair's_order": {"agree": 3, "disagree": 0}, "mean_difference": -145.0, "mean_absolute_difference_as_percent_of_the_mean_size": 19.0, "mean_absolute_difference_in_changes_between_members_as_percent_of_their_mean_size": 20.4}, "LDA against r²SCAN+rVV10": {"on_each_member's_sign": {"agree": 3, "disagree": 0}, "on_each_pair's_order": {"agree": 3, "disagree": 0}, "mean_difference": -54.4, "mean_absolute_difference_as_percent_of_the_mean_size": 7.1, "mean_absolute_difference_in_changes_between_members_as_percent_of_their_mean_size": 14.0}, "one-shot HSE06 against r²SCAN+rVV10": {"on_each_member's_sign": {"agree": 3, "disagree": 0}, "on_each_pair's_order": {"agree": 3, "disagree": 0}, "mean_difference": -150.0, "mean_absolute_difference_as_percent_of_the_mean_size": 19.5, "mean_absolute_difference_in_changes_between_members_as_percent_of_their_mean_size": 45.5}, "HSE06 against r²SCAN+rVV10": {"on_each_member's_sign": {"agree": 3, "disagree": 0}, "on_each_pair's_order": {"agree": 3, "disagree": 0}, "mean_difference": -151.0, "mean_absolute_difference_as_percent_of_the_mean_size": 19.7, "mean_absolute_difference_in_changes_between_members_as_percent_of_their_mean_size": 48.5}}}, {"quantity": "the film's gap, in eV", "methods_and_checks": ["Single points, in VASP unless another code is named, on r²SCAN+rVV10 structures that the learned potential PET-MAD searched, at 0 K with static nuclei. One-shot HSE06 is HSE06's energy and levels on r²SCAN+rVV10's orbitals, without self-consistency. The crystals' ionisation energies in HSE06, one-shot or self-consistent, against 9 from photoemission on oxides and GaN: 7% off on average (our mark is 10%), and 3 are too large in size; the changes between them are 71% off (mark 50%), and 24 of 27 go the right way. This missed our marks. A search with twice the effort, from another seed, found a lower form, by over 0.02 J/m², in 0 of 40 bare films that keep their phase. The largest gain was 0.00 J/m², or 0% of their mean surface energy. The records give the forms so found, but a film with no such start may have missed as much. One-shot gaps are wider than self-consistent ones by 10% in TiO2, 32% in CeO2, and within 5% of them in our other compounds that had both."], "members": [{"member": "HfO2", "r²SCAN+rVV10": 4.48, "one-shot HSE06": 5.62, "HSE06": 5.51}, {"member": "ZrO2", "r²SCAN+rVV10": 4.23, "one-shot HSE06": 5.43, "HSE06": 5.33}, {"member": "Hf0.5Zr0.5O2", "r²SCAN+rVV10": 4.26, "one-shot HSE06": 5.5, "HSE06": 5.42}], "agreement": {"margin": 0.05, "all methods": {"on_each_member's_sign": {"agree": 3, "disagree": 0}, "on_each_pair's_order": {"agree": 2, "disagree": 0, "too_close_to_tell": 1}}, "one-shot HSE06 against r²SCAN+rVV10": {"on_each_member's_sign": {"agree": 3, "disagree": 0}, "on_each_pair's_order": {"agree": 2, "disagree": 0, "too_close_to_tell": 1}, "mean_difference": 1.19, "mean_absolute_difference_as_percent_of_the_mean_size": 27.6, "mean_absolute_difference_in_changes_between_members_as_percent_of_their_mean_size": 40.0}, "HSE06 against r²SCAN+rVV10": {"on_each_member's_sign": {"agree": 3, "disagree": 0}, "on_each_pair's_order": {"agree": 2, "disagree": 0, "too_close_to_tell": 1}, "mean_difference": 1.1, "mean_absolute_difference_as_percent_of_the_mean_size": 25.4, "mean_absolute_difference_in_changes_between_members_as_percent_of_their_mean_size": 52.0}}}, {"quantity": "the crystal's ionisation energy through the film's faces, as their mean, in eV", "methods_and_checks": ["Single points, in VASP unless another code is named, on r²SCAN+rVV10 structures that the learned potential PET-MAD searched, at 0 K with static nuclei. One-shot HSE06 is HSE06's energy and levels on r²SCAN+rVV10's orbitals, without self-consistency. The crystals' ionisation energies in HSE06, one-shot or self-consistent, against 9 from photoemission on oxides and GaN: 7% off on average (our mark is 10%), and 3 are too large in size; the changes between them are 71% off (mark 50%), and 24 of 27 go the right way. This missed our marks. A search with twice the effort, from another seed, found a lower form, by over 0.02 J/m², in 0 of 40 bare films that keep their phase. The largest gain was 0.00 J/m², or 0% of their mean surface energy. The records give the forms so found, but a film with no such start may have missed as much. One-shot gaps are wider than self-consistent ones by 10% in TiO2, 32% in CeO2, and within 5% of them in our other compounds that had both."], "members": [{"member": "HfO2", "r²SCAN+rVV10": 7.13, "one-shot HSE06": 7.87, "HSE06": 7.83}, {"member": "ZrO2", "r²SCAN+rVV10": 6.92, "one-shot HSE06": 7.66, "HSE06": 7.59}, {"member": "Hf0.5Zr0.5O2", "r²SCAN+rVV10": 7.08, "one-shot HSE06": 7.82, "HSE06": 7.78}], "agreement": {"margin": 0.05, "all methods": {"on_each_member's_sign": {"agree": 3, "disagree": 0}, "on_each_pair's_order": {"agree": 2, "disagree": 0, "too_close_to_tell": 1}}, "one-shot HSE06 against r²SCAN+rVV10": {"on_each_member's_sign": {"agree": 3, "disagree": 0}, "on_each_pair's_order": {"agree": 2, "disagree": 0, "too_close_to_tell": 1}, "mean_difference": 0.74, "mean_absolute_difference_as_percent_of_the_mean_size": 10.5, "mean_absolute_difference_in_changes_between_members_as_percent_of_their_mean_size": 0.0}, "HSE06 against r²SCAN+rVV10": {"on_each_member's_sign": {"agree": 3, "disagree": 0}, "on_each_pair's_order": {"agree": 2, "disagree": 0, "too_close_to_tell": 1}, "mean_difference": 0.69, "mean_absolute_difference_as_percent_of_the_mean_size": 9.8, "mean_absolute_difference_in_changes_between_members_as_percent_of_their_mean_size": 14.3}}}, {"quantity": "the mean surface stress, in N/m", "methods_and_checks": ["Single points, in VASP unless another code is named, on r²SCAN+rVV10 structures that the learned potential PET-MAD searched, at 0 K with static nuclei. One-shot HSE06 is HSE06's energy and levels on r²SCAN+rVV10's orbitals, without self-consistency. It hasn't been checked against measurements. A search with twice the effort, from another seed, found a lower form, by over 0.02 J/m², in 0 of 40 bare films that keep their phase. The largest gain was 0.00 J/m², or 0% of their mean surface energy. The records give the forms so found, but a film with no such start may have missed as much."], "members": [{"member": "HfO2", "r²SCAN+rVV10": 1.79}, {"member": "ZrO2", "r²SCAN+rVV10": -0.88}, {"member": "Hf0.5Zr0.5O2", "r²SCAN+rVV10": 1.57}]}]}